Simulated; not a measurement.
{"formula": "Hg2GeSiAs4", "space_group": "I-4", "property": "point defect", "of": {"defect": "Sb on Ge's site"}, "method": {"name": "r²SCAN+rVV10 supercell at one k-point, searched from several starting structures in PBEsol, corrected for its size, and set against HSE06's band edges", "program": "VASP 6.6.1, with our DFT code for the band edges and the permittivity, and pydefect 0.10.1 for the correction", "known_error": "Twenty donors' levels were 0.15 eV from measured ones on average, but the seven deeper than 0.1 eV were 0.4 off and the worst 1.4; formation energies were 0.5 eV off for Schottky and Frenkel pairs, nearly all in halides, and a like calculation of neutral oxygen vacancies was 0.8 eV off; those tests had no host whose gap r²SCAN closes."}, "caution": "Some of these results are doubtful; see the notes after them.", "structure": {"cell": {"a": 5.916, "c": 11.156}, "sites": [["Hg", "2a", 0, 0, 0], ["Hg", "2c", 0, 0.5, 0.25], ["Ge", "2b", 0, 0, 0.5], ["Si", "2d", 0, 0.5, 0.75], ["As", "8g", 0.2171, 0.2558, 0.6277]], "relaxed_in": "r²SCAN+rVV10", "starting_structure": "a calculated one from the Open Quantum Materials Database"}, "values": {"host_band_gap_eV": 0.09, "stable_charges": [1, 0], "transition_levels": [{"charges": "+1/0", "above_valence_band_eV": 0.09, "below_conduction_band_eV": 0.0, "kind": "shallow donor"}], "formation_energy_with_fermi_level_at_valence_band_top_eV": {"+1": 0.35, "0": 0.45}, "formation_energy_with_fermi_level_in_mid_gap_eV": 0.4, "growth_for_these_energies": {"favours_the_defect": "most", "chemical_potentials_from_elements_at_0_K_eV": {"Sb": -0.02, "Ge": -0.18}, "in_equilibrium_with": ["the phases into which the crystal would decompose, in its place", "elemental As", "solid GeAs₂ from the Materials Project", "solid SbAs from the Materials Project"]}}, "ground_state": {"method": "r²SCAN+rVV10", "program": "our DFT code", "energy_above_hull_meV_per_atom": 47, "magnetic_order": "none"}, "notes_on_the_results": {"notes": ["Charges from +1 to −1 were calculated, in a supercell of 48 atoms whose images lie 10.9 Å apart. There, at one mean-value k-point, away from Γ, VASP relaxed twelve defect structures with PBEsol, and then, with r²SCAN+rVV10, the best at each charge that the defect held. A relaxation stops, often at its first step in the second functional, once it is predicted to gain under 4 meV more in the first or 8 meV in the second, and that gain is counted. One that runs out of steps may have up to 50 meV left. The size correction (after Kumagai and Oba) uses a static permittivity of 24, from our DFT code's perturbation theory with r²SCAN. That functional gives this crystal next to no gap, so the permittivity is a rough one, from a coarse k-mesh that avoids the points of high symmetry.", "Aligned by the mean electrostatic potential, HSE06's valence-band top lies 0.12 eV below r²SCAN+rVV10's, and its conduction-band bottom 0.05 eV below r²SCAN+rVV10's, whose gap is 0.02 eV with the supercell's settings. Since its bands meet or nearly do, r²SCAN+rVV10's edges needn't be the same states as HSE06's, so whatever rests on them is rough. Spin–orbit coupling is left out, and may narrow that gap by up to a few tenths of an eV. Unless it is said below, a deep level stays put while those edges move, so its depth changes by that edge's shift.", "The level (+1/0) is shallow: no deeper state of its electron was found by a search that began in PBEsol, and a hydrogen-like model with a calculated band mass of 0.067 free-electron masses binds it by under 0.01 eV.", "At a charge of +1, it has 4 As at 2.61 Å, where Ge had 4 As at 2.44 Å.", "These energies put the crystal 47 meV per atom above its competing phases of other formulas, so it is taken as level with them, which narrows the chemical potentials' range or fixes them.", "With the Fermi level at the valence-band top, the formation energy is 1.94 eV at a charge of −1. By these runs that charge is never stable, and in a larger cell the defect may not keep it.", "The level (+1/0) lies so near the valence-band top that the charge +1 may not be stable. With so narrow a gap in r²SCAN the bands are far from parabolic, so the band mass is rough, and so is a shallow level's depth. Only the nearest neighbours are listed, so longer bonds may be left out.", "The remaining notes are on the crystal's structure and ground state.", "The ground state's bands, in r²SCAN+rVV10, touch or overlap only slightly, and that functional can close a real gap."]}, "run_times": {"this_property": ["Our DFT code, r²SCAN single point, 2 runs (8 atoms): 8 s (4×4×4 k-mesh) and 14 s (200 k-points) on 4 vCPUs (AMD EPYC).", "Our DFT code, r²SCAN single point with band energies, 5 runs (8 atoms): from 7 s (5×5×5 k-mesh, bands at 4 k-points) to 30 s (128 k-points, bands at 98 k-points) on 4 vCPUs (AMD EPYC), summing to 80 s.", "Our DFT code, r²SCAN single point with band energies (8 atoms, 128 k-points, bands at 545 k-points): 30 s on 16 vCPUs (AMD EPYC).", "Our DFT code, HSE06 single point with band energies, 4 runs (8 atoms, 75 k-points, bands at 3 k-points): 66 s to 1.8 min each on 16 vCPUs (AMD EPYC), summing to 5.3 min.", "Our DFT code, r²SCAN DFPT permittivity and Born charges with their ground state (8 atoms, 4×4×4 k-mesh): 3.0 min on 16 vCPUs (AMD EPYC).", "Our DFT code, r²SCAN DFPT Γ-point phonons with their ground state (8 atoms, 4×4×4 k-mesh): 11 min on 16 vCPUs (AMD EPYC).", "pydefect, finite-size charge corrections, 11 runs: 2 to 3 s each on 4 vCPUs (AMD EPYC), summing to 26 s.", "Its runs, timed or not, include those on the perfect crystal, and any on an element, but not those behind its hull of competing phases."]}}